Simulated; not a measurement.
{"material": "amorphous Hf₂La₂O₇ on GaAs", "family": "amorphous insulators on silicon, germanium and other cubic channels", "design": {"channel": "GaAs", "host": "Hf", "guest": "La", "share": 0.5, "nitrogen": 0}, "what": "one cell of amorphous Hf₂La₂O₇", "formula": "Hf18La18O63", "method": "Quenched from the melt with the learned potential PET-MAD, which also gave the vibrations, and relaxed with its cell in r²SCAN (our DFT code). The gap with vibrations is from one snapshot, so its difference from the gap at rest is noisy. A gap is at Γ. It passes over one filled level for every 20 anions, and up to as many empty ones that are spread over fewer than ten atoms. The optical permittivity is from r²SCAN in VASP.", "check_against_measurements": {"summary": "This method failed its check, against internal photoemission from one group on 12 channels and photoemission from seven groups on silicon. Between channels, a change in the insulator's conduction edge over the channel's valence edge was 0.68 eV off (root mean square), where 0.5 was allowed and predicting no change gives 0.70. A change of insulator was 0.69 eV off for electrons, against 0.64, and 0.87 for holes, against 0.92. Without silica, both were about twice as far off as predicting no change. Against internal photoemission, the conduction edges of insulators other than silica lay 0.5 eV too low on silicon, on average, and 0.5 eV too high on germanium. Barriers for holes were 0.7 eV too high on average, and Al₂O₃'s and HfO₂'s on silicon 0.9 to 2.3 eV too high. Nine of the alloy channels weren't compared, SiGe among them. The channel's gap, which the barrier for electrons subtracts, is unchecked, as are the density, the permittivity and the bonds.", "properties": {}}, "caveats": ["By our own rule, a cell is partly crystallised if its cations' strongest Bragg peak is over half a perfect crystal's. Glassy ones have 0.15 to 0.4 of it, and some lie between.", "The hybrid's gaps of these glasses can miss those of real films by about 2 eV either way. Silica's is 9.9 eV against a measured 8.9 (Afanas'ev and Stesmans, 2000)."], "quench_ps": 14.4, "partly_crystallised": false, "density_g_cm3": 7.615, "optical_permittivity_zz": 4.164, "gap_ev": {"r2scan": 3.974, "hse06": 5.005, "dielectric_dependent_pbe0": 5.668, "dielectric_dependent_pbe0_with_vibrations": 5.715}, "cations": {"Hf": {"anions_around": 5.944, "median_bond_angstrom": 2.095}, "La": {"anions_around": 7.167, "median_bond_angstrom": 2.486}}, "largest_force_left_ev_angstrom": 0.033, "structure_from_learned_potential": {"lattice_angstrom": [[11.326, 0.0, 0.0], [0.0, 11.326, 0.0], [0.0, 0.0, 11.326]], "sites_fractional": [["La", 0.4277, 0.2365, 0.5732], ["La", 0.6791, 0.7221, 0.4942], ["O", 0.0489, 0.9733, 0.4905], ["Hf", 0.8421, 0.1315, 0.9639], ["Hf", 0.9141, 0.58, 0.3747], ["O", 0.9932, 0.4246, 0.3004], ["La", 0.604, 0.191, 0.2162], ["Hf", 0.8013, 0.6865, 0.1009], ["O", 0.4936, 0.4533, 0.5496], ["O", 0.6765, 0.3067, 0.4856], ["La", 0.4181, 0.6225, 0.1932], ["O", 0.1589, 0.6816, 0.6416], ["O", 0.8795, 0.5167, 0.0674], ["Hf", 0.1332, 0.7319, 0.159], ["O", 0.8397, 0.2762, 0.0646], ["O", 0.7351, 0.4513, 0.8836], ["O", 0.4527, 0.8371, 0.1134], ["La", 0.0765, 0.4084, 0.102], ["O", 0.2458, 0.2257, 0.8186], ["O", 0.8094, 0.9672, 0.847], ["Hf", 0.363, 0.5606, 0.5895], ["La", 0.734, 0.3462, 0.6821], ["O", 0.1941, 0.8315, 0.0182], ["O", 0.9701, 0.0349, 0.0364], ["O", 0.5471, 0.6103, 0.3509], ["O", 0.6832, 0.0883, 0.0238], ["O", 0.4245, 0.0547, 0.6867], ["O", 0.9854, 0.2157, 0.5474], ["Hf", 0.3135, 0.2683, 0.2675], ["O", 0.0849, 0.8855, 0.2539], ["La", 0.6135, 0.0766, 0.7916], ["O", 0.0236, 0.6576, 0.8332], ["Hf", 0.7365, 0.804, 0.785], ["O", 0.2165, 0.2503, 0.1093], ["Hf", 0.6033, 0.4421, 0.394], ["La", 0.8669, 0.2755, 0.3788], ["La", 0.1058, 0.3268, 0.7009], ["La", 0.1472, 0.0511, 0.1335], ["O", 0.9106, 0.487, 0.7091], ["Hf", 0.4347, 0.878, 0.6291], ["O", 0.0375, 0.5047, 0.5165], ["O", 0.2759, 0.4618, 0.7049], ["La", 0.8841, 0.9362, 0.2811], ["La", 0.3869, 0.2109, 0.9712], ["Hf", 0.9902, 0.6428, 0.6461], ["La", 0.2163, 0.604, 0.8597], ["O", 0.6428, 0.5859, 0.0786], ["O", 0.0807, 0.6317, 0.3044], ["O", 0.4418, 0.6985, 0.6563], ["O", 0.2801, 0.5865, 0.4417], ["O", 0.7166, 0.1031, 0.6053], ["O", 0.2162, 0.1503, 0.6052], ["O", 0.2641, 0.0348, 0.9486], ["O", 0.1822, 0.5855, 0.0644], ["O", 0.8107, 0.6898, 0.9132], ["O", 0.9386, 0.7119, 0.4893], ["La", 0.4061, 0.945, 0.3133], ["Hf", 0.6548, 0.0277, 0.4613], ["O", 0.5017, 0.1154, 0.4235], ["O", 0.4847, 0.0064, 0.9482], ["La", 0.1539, 0.7895, 0.4499], ["O", 0.5532, 0.2658, 0.7392], ["O", 0.5623, 0.3281, 0.0434], ["O", 0.6159, 0.8928, 0.6838], ["O", 0.2555, 0.44, 0.2355], ["O", 0.0579, 0.4291, 0.895], ["O", 0.3118, 0.8993, 0.506], ["O", 0.7654, 0.8592, 0.1083], ["O", 0.7614, 0.1062, 0.3389], ["O", 0.0727, 0.0065, 0.7704], ["O", 0.8996, 0.8027, 0.7018], ["O", 0.9725, 0.7452, 0.0848], ["O", 0.4126, 0.1482, 0.1684], ["O", 0.2882, 0.7558, 0.2616], ["O", 0.6061, 0.8042, 0.9168], ["O", 0.4695, 0.3418, 0.3184], ["O", 0.0107, 0.1396, 0.3016], ["Hf", 0.9036, 0.5291, 0.8828], ["Hf", 0.12, 0.1275, 0.4497], ["O", 0.7655, 0.5225, 0.4555], ["O", 0.3173, 0.8761, 0.7783], ["O", 0.389, 0.6788, 0.9405], ["O", 0.7822, 0.9008, 0.4581], ["Hf", 0.6064, 0.9245, 0.0665], ["O", 0.2177, 0.3087, 0.4271], ["Hf", 0.3606, 0.8683, 0.9541], ["Hf", 0.7161, 0.411, 0.0668], ["La", 0.995, 0.8586, 0.9054], ["Hf", 0.2409, 0.0533, 0.7626], ["O", 0.8349, 0.2034, 0.8031], ["O", 0.7061, 0.3875, 0.2494], ["O", 0.5395, 0.8792, 0.4689], ["O", 0.8173, 0.6923, 0.279], ["Hf", 0.1582, 0.4732, 0.3844], ["O", 0.595, 0.9789, 0.237], ["O", 0.2501, 0.1017, 0.3253], ["La", 0.9088, 0.0182, 0.6395], ["La", 0.5711, 0.604, 0.8748], ["O", 0.6846, 0.6556, 0.7031]]}, "structure_after_r2scan": {"lattice_angstrom": [[11.248, 0.007, 0.126], [0.007, 11.434, -0.303], [0.126, -0.303, 11.405]], "sites_fractional": [["La", 0.4262, 0.247, 0.591], ["La", 0.6684, 0.7302, 0.5031], ["O", 0.0456, 0.9725, 0.4867], ["Hf", 0.8446, 0.1274, 0.9662], ["Hf", 0.9108, 0.5892, 0.3695], ["O", 0.9878, 0.426, 0.2924], ["La", 0.6069, 0.1973, 0.2191], ["Hf", 0.8014, 0.6908, 0.1033], ["O", 0.4769, 0.452, 0.5452], ["O", 0.6847, 0.3196, 0.4934], ["La", 0.4001, 0.5841, 0.2347], ["O", 0.1676, 0.6686, 0.6277], ["O", 0.8846, 0.521, 0.0671], ["Hf", 0.1386, 0.7293, 0.1537], ["O", 0.8515, 0.2789, 0.0625], ["O", 0.743, 0.4448, 0.8878], ["O", 0.4379, 0.8674, 0.1052], ["La", 0.0728, 0.4002, 0.0966], ["O", 0.2466, 0.2242, 0.8264], ["O", 0.8054, 0.9638, 0.8514], ["Hf", 0.3485, 0.5692, 0.5841], ["La", 0.7456, 0.3332, 0.6904], ["O", 0.1953, 0.8171, 0.0064], ["O", 0.9709, 0.0336, 0.0369], ["O", 0.546, 0.609, 0.3682], ["O", 0.6841, 0.0917, 0.031], ["O", 0.4251, 0.0603, 0.6879], ["O", 0.983, 0.2151, 0.5522], ["Hf", 0.3141, 0.2642, 0.2709], ["O", 0.0922, 0.8837, 0.2516], ["La", 0.6153, 0.078, 0.7889], ["O", 0.0281, 0.6558, 0.8269], ["Hf", 0.7305, 0.8003, 0.7912], ["O", 0.2156, 0.2413, 0.115], ["Hf", 0.6055, 0.445, 0.4044], ["La", 0.8742, 0.2788, 0.3846], ["La", 0.1077, 0.3209, 0.7059], ["La", 0.1484, 0.0471, 0.1357], ["O", 0.9136, 0.4842, 0.709], ["Hf", 0.4314, 0.885, 0.6206], ["O", 0.0235, 0.5034, 0.508], ["O", 0.2719, 0.4595, 0.6993], ["La", 0.8859, 0.9353, 0.2818], ["La", 0.3895, 0.2042, 0.9747], ["Hf", 0.9938, 0.637, 0.6427], ["La", 0.2168, 0.5969, 0.8671], ["O", 0.6489, 0.5833, 0.086], ["O", 0.0813, 0.6302, 0.2978], ["O", 0.4457, 0.708, 0.6143], ["O", 0.2822, 0.5768, 0.4266], ["O", 0.714, 0.1085, 0.6029], ["O", 0.2137, 0.1524, 0.6095], ["O", 0.2608, 0.03, 0.9459], ["O", 0.1932, 0.5748, 0.0675], ["O", 0.81, 0.688, 0.9157], ["O", 0.9469, 0.7142, 0.4918], ["La", 0.4057, 0.9476, 0.3102], ["Hf", 0.6539, 0.038, 0.4535], ["O", 0.5028, 0.1332, 0.4254], ["O", 0.4889, 0.008, 0.9371], ["La", 0.154, 0.7896, 0.4433], ["O", 0.5552, 0.2714, 0.7491], ["O", 0.5688, 0.3286, 0.0463], ["O", 0.6167, 0.8864, 0.6868], ["O", 0.2491, 0.4295, 0.2347], ["O", 0.0582, 0.4295, 0.8941], ["O", 0.3064, 0.9072, 0.5046], ["O", 0.7611, 0.8602, 0.1106], ["O", 0.765, 0.1127, 0.3361], ["O", 0.0703, 0.0018, 0.7669], ["O", 0.8956, 0.7933, 0.7051], ["O", 0.9758, 0.7461, 0.0841], ["O", 0.4163, 0.147, 0.1685], ["O", 0.2911, 0.7512, 0.2608], ["O", 0.6058, 0.8024, 0.9266], ["O", 0.4666, 0.3569, 0.3099], ["O", 0.0144, 0.1366, 0.3065], ["Hf", 0.906, 0.531, 0.883], ["Hf", 0.1193, 0.1246, 0.4536], ["O", 0.7613, 0.5385, 0.4527], ["O", 0.3166, 0.8808, 0.7675], ["O", 0.3922, 0.6858, 0.9065], ["O", 0.7823, 0.9096, 0.4584], ["Hf", 0.6038, 0.9319, 0.0661], ["O", 0.208, 0.3092, 0.4275], ["Hf", 0.3632, 0.8676, 0.9431], ["Hf", 0.7222, 0.4115, 0.0726], ["La", 0.996, 0.8561, 0.9042], ["Hf", 0.2385, 0.0523, 0.7632], ["O", 0.8393, 0.1918, 0.8061], ["O", 0.7096, 0.3875, 0.2537], ["O", 0.5399, 0.8947, 0.4662], ["O", 0.8211, 0.7034, 0.2797], ["Hf", 0.1478, 0.4673, 0.3822], ["O", 0.597, 0.9838, 0.241], ["O", 0.2523, 0.1008, 0.3263], ["La", 0.9034, 0.0073, 0.6384], ["La", 0.5784, 0.5958, 0.8867], ["O", 0.6736, 0.6505, 0.7138]]}, "run_times": ["r²SCAN and HSE06 on the channel's crystal in our DFT code (8 atoms): 46 s on 16 vCPUs (Intel Xeon).", "melt, quench and vibrations of the glass with PET-MAD, 6 runs (99 atoms): 818 to 2,254 s each on 4 vCPUs (AMD EPYC, Intel Xeon).", "r²SCAN relaxation of the glass in our DFT code, 6 runs (99 atoms): 129 to 934 s each on 16 vCPUs (AMD EPYC, Intel Xeon).", "levels of the glass in our DFT code, once with HSE06 and twice with dielectric-dependent PBE0, 6 runs (99 atoms): 466 to 1,230 s each on 16 vCPUs (AMD EPYC, Intel Xeon).", "melt and quench of the insulator on the channel with PET-MAD, 10 runs (221 atoms): 683 to 1,491 s each on 16 vCPUs (AMD EPYC, Intel Xeon).", "r²SCAN relaxation of the stack in our DFT code, 10 runs (221 atoms): 325 to 814 s each on 16 vCPUs (AMD EPYC, Intel Xeon)."]}